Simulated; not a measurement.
{"reaction": "GeMe3(vinyl) → GeHMe3 + C2H2", "what": "β-Hydride elimination from vinyl in trimethyl(vinyl)germane, in the gas", "ligands": {"Me": "methyl", "vinyl": "vinyl"}, "about": "Each species is calculated as one uncharged molecule in vacuum, in its lowest form found, whatever its form in a real solid, liquid or vapour. Molecules are chosen to fill series, and some have never been made.", "series": ["β-Hydride elimination from vinyl in MMe3(vinyl), in the gas", "β-Hydride elimination from X in GeMe3X, in the gas", "β-Hydride elimination from vinyl in Ge(vinyl)Z3, in the gas"], "method": {"program": "The DFT code, in Gaussian basis sets, with all electrons and scalar relativity (X2C).", "structures": "Shapes, conformers and spins were searched with the learned potential OrbMol-v2. The lowest few of each spin were then relaxed in PBE0-D3(BJ), which also gave the harmonic vibrations. That used x2c-TZVPPall on C and H, and the energies' basis on other atoms.", "energies": "Single points on those structures, each with a search for lower electronic states, in x2c-TZVPPall (quadruple zeta from K on) with added diffuse functions, and with no counterpoise correction. Open shells are unrestricted, and so is a singlet where that lowers it. Each species has the spin that is lowest in ωB97M-V, which is the main method. ωB97M(2) is a double hybrid.", "CCSD(T)": "On restricted Hartree–Fock orbitals, in x2c-TZVPPall, plus MP2's change on going to x2c-QZVPPall with added diffuse functions. Hf to Hg instead have cc-pwCVTZ-PP and cc-pwCVQZ-PP, with core potentials. The valence is correlated, with any shells just under it, and the rest is frozen. It isn't extrapolated to a complete basis.", "thermal_terms": "An ideal gas at 1 bar, of rigid rotors with PBE0-D3(BJ)'s unscaled harmonic vibrations. The entropy of modes under about 100 cm⁻¹ is damped by Grimme's formula. Only one conformer counts, so entropies and free energies of floppy molecules are rough. All the methods share these terms, and the spin–orbit shift.", "charges_and_bond_orders": "Intrinsic charges and spin populations come from the DFT code's own form of intrinsic atomic orbitals, and bond orders are Wiberg–Mayer indices in similar orbitals.", "spin_orbit_coupling": "Only degenerate radicals' first-order lowering is counted, from their PBE0 orbitals, or for a free atom from the DFT code's built-in PBE atom."}, "check_against_measurements": "This kind of step is unchecked, as the check had no such case. On 16 measured enthalpies of reductive elimination (of H2, CH4, SiH4 or a halogen, mostly from groups 13 and 14), ωB97M-V is off by a mean of 11 kJ/mol (3.7%), and passes the marks that were set beforehand.", "check_of_the_search": "Of 139 random reactions that were searched again, with 2.5 times the effort and other random starts, 0 of 263 species and 2 of 32 saddles came out over 4 kJ/mol lower. The largest fall in a barrier was 41 kJ/mol (13%). The reaction enthalpies moved by a mean of 0.1 kJ/mol (0.04%). That leaves out 1 whose repeat hadn't ended.", "products_less_reactants": {"enthalpy_at_298_K_kJ_per_mol": {"ωB97M-V": 166.7, "PBE0-D3(BJ)": 185.6, "r²SCAN-D4": 176.1, "ωB97M(2)": 163.7, "CCSD(T)": 163.1}, "agreement": "The 5 values agree on its sign. They span 22 kJ/mol, or 13% of ωB97M-V's.", "its_parts_kJ_per_mol": {"ωB97M-V electronic energy": 183.2, "spin–orbit shift": 0.0, "PBE0-D3(BJ) zero-point energy": -19.1, "heating to 298 K": 2.6}, "PBE0-D3(BJ)_entropy_at_298_K_J_per_mol_K": 135, "ωB97M-V_Gibbs_energy_at_1_bar_kJ_per_mol": {"298 K": 126, "500 K": 98, "700 K": 69}, "D3(BJ)_dispersion's_part_of_PBE0's_value_kJ_per_mol": 10.4}, "barrier": {"path": "One step, in the reactant's spin, in which a hydrogen moves from the ligand's β carbon to the centre, through a four-membered ring. No other mechanism was searched, and one may be faster.", "search": "It's the lowest found in 16 tries with the learned potential OrbMol-v2, refined in PBE0-D3(BJ). Only the potential's own saddle, which lies close by, was followed downhill to both sides.", "check_against_measurements": "This reaction counts as unchecked, as the check had too few cases like it. A check on 9 measured activation energies (of β-hydride elimination from alkyls of B, Al and Ga, and of the decay of SiH4, Si2H6 and GeH4) missed its marks, as only 5 gave a saddle in PBE0. With ωB97M-V added for such saddles, 9 of the same cases give one, and ωB97M-V is off by a mean of 10 kJ/mol (6.3%), and most on Si2H6, whose saddle lies under its products. Its changes between like molecules are 83% off, and too few are clear for a verdict.", "from_the_separate_reactants_to_the_saddle_without_tunnelling": {"enthalpy_at_298_K_kJ_per_mol": {"ωB97M-V": 354.4, "PBE0-D3(BJ)": 345.1, "r²SCAN-D4": 333.4, "ωB97M(2)": 361.9, "CCSD(T)": 363.4}, "agreement": "The 5 values agree on its sign. They span 30 kJ/mol, or 8% of ωB97M-V's.", "its_parts_kJ_per_mol": {"ωB97M-V electronic energy": 371.5, "spin–orbit shift": 0.0, "PBE0-D3(BJ) zero-point energy": -16.6, "heating to 298 K": -0.6}, "PBE0-D3(BJ)_entropy_at_298_K_J_per_mol_K": 2, "ωB97M-V_Gibbs_energy_at_1_bar_kJ_per_mol": {"298 K": 354, "500 K": 353, "700 K": 353}, "D3(BJ)_dispersion's_part_of_PBE0's_value_kJ_per_mol": -0.2}, "saddle_in_PBE0-D3(BJ)": {"imaginary_wavenumber_cm⁻¹": 308, "breaking": [{"bond": "C–H", "length_Å": 1.23, "order": 0.61}, {"bond": "Ge–C", "length_Å": 3.148, "order": 0.17}], "forming": [{"bond": "Ge–H", "length_Å": 1.76, "order": 0.31}], "moving_hydrogen's_intrinsic_charge_e": 0.08, "centre's_intrinsic_charge_e": 1.04, "atoms_Å": "Ge 0.000 0.000 0.000; C 1.751 -0.712 -0.282; H 1.572 -1.806 -0.317; H 2.428 -0.438 0.525; H 2.160 -0.405 -1.243; C -0.232 1.253 1.474; H 0.315 0.913 2.352; H -1.287 1.357 1.725; H 0.151 2.232 1.177; C -1.056 0.476 -1.547; H -2.116 0.497 -1.291; H -0.894 -0.258 -2.333; H -0.763 1.466 -1.902; C -1.105 -2.317 0.115; C -0.269 -3.099 -0.486; H -2.174 -2.187 0.258; H -0.629 -1.426 0.817; H -0.643 -4.013 -0.946"}}, "rates": {"method": "Transition-state theory for this one path, with no tunnelling or recrossing. It's capped where the step or its reverse would outrun the collisions of hard spheres 5 Å across. It's the forward rate alone, in the high-pressure limit, so a small molecule at a reactor's pressure can be far slower, and a surface far faster. The rates aren't checked against measurements, and an error of 10 kJ/mol changes one 8-fold at 300 °C. The methods share their entropies, whose error can be tenfold too, and isn't in the spread.", "200 °C": {"log10_of_the_rate_per_s": {"ωB97M-V": -26.0, "PBE0-D3(BJ)": -25.0, "r²SCAN-D4": -23.7, "ωB97M(2)": -26.8, "CCSD(T)": -27.0}, "spread_across_methods_in_powers_of_ten": 3.3, "in_ωB97M-V": {"set_by": "the saddle", "ΔH_kJ_per_mol": 354, "log10_of_the_prefactor_of_exp(−ΔH/RT)_per_s": 13.1}}, "300 °C": {"log10_of_the_rate_per_s": {"ωB97M-V": -19.1, "PBE0-D3(BJ)": -18.3, "r²SCAN-D4": -17.2, "ωB97M(2)": -19.8, "CCSD(T)": -19.9}, "spread_across_methods_in_powers_of_ten": 2.7, "in_ωB97M-V": {"set_by": "the saddle", "ΔH_kJ_per_mol": 354, "log10_of_the_prefactor_of_exp(−ΔH/RT)_per_s": 13.2}}, "400 °C": {"log10_of_the_rate_per_s": {"ωB97M-V": -14.2, "PBE0-D3(BJ)": -13.5, "r²SCAN-D4": -12.6, "ωB97M(2)": -14.8, "CCSD(T)": -14.9}, "spread_across_methods_in_powers_of_ten": 2.3, "in_ωB97M-V": {"set_by": "the saddle", "ΔH_kJ_per_mol": 354, "log10_of_the_prefactor_of_exp(−ΔH/RT)_per_s": 13.2}}}, "species": [{"species": "GeMe3(vinyl)", "name": "trimethyl(vinyl)germane", "formula": "C5H12Ge", "spin": "singlet", "starts_relaxed": {"by the learned potential": 32, "by DFT, until clearly higher": 2}, "in_PBE0-D3(BJ)": {"bonds_to_the_centre": [{"ligand": "Me", "count": 3, "distances_Å": {"Ge–C": 1.952}, "bond_order": 0.91, "relaxed_force_constant_N_per_m": 256, "ligand's_intrinsic_charge_e": -0.25}, {"ligand": "vinyl", "count": 1, "distances_Å": {"Ge–C": 1.942}, "bond_order": 0.89, "relaxed_force_constant_N_per_m": 265, "ligand's_intrinsic_charge_e": -0.26}], "angles_degrees": {"C–Ge–C": [109, 110]}, "centre's_charge_e": {"intrinsic": 1.01, "Bader": 1.62}, "dipole_moment_D": 0.21, "highest_filled_level_eV": -7.51, "orbital_gap_eV": 7.28, "zero_point_energy_kJ_per_mol": 399.2, "entropy_at_298_K_J_per_mol_K": 412, "strongest_harmonic_infrared_bands_[cm⁻¹,km/mol]": [[608, 55], [841, 136], [988, 34], [1257, 33], [3146, 58]], "atoms_Å": "Ge 0.000 0.000 0.000; C 1.893 -0.205 -0.428; H 2.399 -0.782 0.347; H 2.375 0.771 -0.499; H 2.013 -0.724 -1.379; C -0.175 0.945 1.699; H 0.303 0.381 2.501; H -1.227 1.081 1.951; H 0.300 1.925 1.638; C -0.904 0.990 -1.415; H -1.963 1.115 -1.184; H -0.814 0.471 -2.370; H -0.456 1.979 -1.518; C -1.822 -2.178 -0.586; C -0.810 -1.757 0.163; H -2.255 -3.168 -0.473; H -2.268 -1.550 -1.352; H -0.410 -2.436 0.915"}}, {"species": "GeHMe3", "name": "trimethylgermane", "formula": "C3H10Ge", "spin": "singlet", "starts_relaxed": {"by the learned potential": 16, "by DFT, until clearly higher": 1}, "in_PBE0-D3(BJ)": {"bonds_to_the_centre": [{"ligand": "H", "count": 1, "distances_Å": {"Ge–H": 1.539}, "bond_order": 0.93, "relaxed_force_constant_N_per_m": 255, "ligand's_intrinsic_charge_e": -0.12}, {"ligand": "Me", "count": 3, "distances_Å": {"Ge–C": 1.95}, "bond_order": 0.93, "relaxed_force_constant_N_per_m": 259, "ligand's_intrinsic_charge_e": -0.25}], "angles_degrees": {"C–Ge–C": [110], "C–Ge–H": [109]}, "centre's_charge_e": {"intrinsic": 0.86, "Bader": 1.55}, "dipole_moment_D": 0.51, "highest_filled_level_eV": -8.25, "orbital_gap_eV": 8.06, "zero_point_energy_kJ_per_mol": 308.7, "entropy_at_298_K_J_per_mol_K": 348, "strongest_harmonic_infrared_bands_[cm⁻¹,km/mol]": [[601, 93], [845, 185], [863, 59], [2094, 179], [3147, 56]], "atoms_Å": "Ge 0.000 0.000 0.000; H 0.802 0.991 -0.862; C -1.352 0.980 1.007; H -0.884 1.719 1.659; H -1.932 0.293 1.624; H -2.035 1.498 0.332; C -0.859 -1.306 -1.164; H -1.434 -2.017 -0.569; H -0.113 -1.858 -1.738; H -1.536 -0.812 -1.862; C 1.216 -0.905 1.227; H 0.664 -1.613 1.847; H 1.983 -1.451 0.678; H 1.708 -0.184 1.881"}}, {"species": "C2H2", "name": "acetylene", "formula": "C2H2", "smiles": "C#C", "spin": "singlet"}], "run_times": ["search over shapes, conformers and spins, with the learned potential OrbMol-v2, 3 runs (4 to 18 atoms): 14 to 172 s each on 4 vCPUs (AMD EPYC).", "PBE0-D3(BJ) relaxations and vibrations, in the DFT code (18 atoms): 153 s on 8 vCPUs (AMD EPYC).", "single points in four functionals, with PBE0's charges and bond orders, in the DFT code, 2 runs (18 atoms): 66 to 96 s each on 8 vCPUs (AMD EPYC).", "PBE0-D3(BJ) relaxations and vibrations, in the DFT code, 2 runs (4 to 14 atoms): 8 to 91 s each on 4 vCPUs (AMD EPYC).", "single points in four functionals, with PBE0's charges and bond orders, in the DFT code, 2 runs (4 to 14 atoms): 18 to 69 s each on 4 vCPUs (AMD EPYC).", "CCSD(T) in a triple-zeta basis, and MP2 in a quadruple-zeta one, in the DFT code, 3 runs (14 to 18 atoms): 48 to 202 s each on 16 vCPUs (AMD EPYC).", "CCSD(T) in a triple-zeta basis, and MP2 in a quadruple-zeta one, in the DFT code (4 atoms): 8 s on 4 vCPUs (AMD EPYC).", "search for the saddle point, with the learned potential OrbMol-v2 (18 atoms): 370 s on 4 vCPUs (AMD EPYC).", "PBE0-D3(BJ) saddle search and vibrations, in the DFT code (18 atoms): 114 s on 8 vCPUs (AMD EPYC)."]}